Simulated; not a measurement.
{"material": "amorphous Ta₆₀Zr₄₀ oxide", "nominal_atomic_percent": {"O": 69.7, "Ta": 18.18, "Zr": 12.12}, "how_its_cells_were_made": "The learned potential PET-MAD-S 1.6 cooled 6 melts of about 99 atoms (starting temperature 4100 to 4500 K) at 91 to 99 K/ps, with its pressure corrected to DFT's, to 45% of their starting temperature, and then to 300 K in a few ps. VASP, in r²SCAN+rVV10 without spin, then relaxed each glass's atoms and volume at 0 K. Springs kept the hot anions from pairing. So fast a quench leaves more disorder than a real glass has, and the composition may really crystallise or unmix.", "cell": "Number 1 of 6. One cell's values scatter about the glass's.", "atoms_in_the_cell": {"O": 69, "Ta": 18, "Zr": 12}, "structure": {"method": "A learned potential's quench, last relaxed in r²SCAN+rVV10 by our DFT code.", "cubic_cell_side_angstrom": 10.922, "positions_angstrom": {"O": [[9.33, 2.53, 4.54], [8.09, 5.99, 4.37], [0.18, 4.13, 0.19], [9.41, 6.05, 10.64], [7.03, 1.31, 3.15], [3.97, 5.92, 6.51], [3.72, 4.42, 9.71], [6.22, 4.0, 2.87], [6.72, 6.37, 6.52], [2.34, 9.36, 3.82], [3.75, 6.73, 10.7], [2.55, 0.6, 2.1], [0.19, 4.66, 4.44], [0.41, 5.35, 8.81], [7.54, 5.74, 9.02], [10.01, 5.37, 2.35], [5.68, 4.19, 8.16], [10.51, 8.77, 4.42], [3.82, 1.54, 10.25], [1.78, 3.61, 6.68], [8.6, 10.52, 1.58], [8.96, 7.77, 1.88], [2.32, 3.7, 1.02], [4.38, 2.45, 1.9], [1.13, 9.08, 8.91], [0.04, 2.56, 2.26], [4.32, 4.02, 4.93], [0.86, 7.21, 10.43], [0.27, 0.45, 5.78], [6.16, 6.17, 0.54], [9.64, 0.79, 10.18], [5.97, 3.62, 10.61], [5.48, 8.64, 6.11], [9.27, 3.25, 9.51], [7.08, 3.2, 5.59], [3.9, 2.17, 7.56], [5.39, 7.43, 3.6], [1.93, 6.73, 4.15], [1.35, 5.95, 1.48], [0.19, 8.61, 6.75], [6.18, 8.87, 1.0], [2.39, 4.19, 3.5], [3.88, 9.13, 9.05], [2.48, 7.0, 8.64], [9.94, 10.29, 8.27], [8.29, 0.59, 6.8], [9.26, 4.75, 7.03], [9.08, 0.06, 4.39], [2.86, 8.76, 6.16], [1.15, 6.51, 6.48], [3.35, 0.55, 5.51], [0.28, 8.59, 1.79], [9.49, 7.17, 8.32], [0.98, 1.55, 10.85], [8.58, 2.76, 1.21], [5.04, 10.26, 3.05], [4.09, 5.58, 2.12], [3.18, 8.64, 1.25], [7.42, 9.21, 8.83], [7.63, 9.16, 3.54], [6.02, 0.36, 5.41], [1.44, 2.11, 4.48], [6.29, 0.76, 0.68], [1.35, 0.93, 8.28], [0.12, 10.82, 2.73], [5.62, 7.1, 8.73], [8.22, 8.44, 6.37], [1.69, 10.09, 0.0], [6.43, 1.42, 8.78]], "Ta": [[1.8, 9.78, 2.07], [10.38, 6.76, 1.1], [9.47, 9.4, 2.77], [0.76, 4.37, 2.5], [2.77, 1.91, 0.78], [4.34, 4.03, 2.99], [5.44, 5.5, 9.93], [10.78, 1.35, 4.03], [0.46, 10.88, 9.49], [9.37, 5.02, 8.93], [10.12, 2.53, 0.23], [6.61, 10.37, 1.98], [4.94, 2.53, 8.99], [2.66, 8.42, 10.18], [7.47, 1.37, 5.01], [7.54, 7.51, 7.99], [1.34, 8.13, 5.14], [0.55, 7.31, 8.17]], "Zr": [[9.2, 4.54, 5.06], [4.16, 7.74, 7.37], [8.04, 0.2, 8.78], [5.72, 4.64, 6.27], [9.69, 9.98, 6.18], [6.99, 7.61, 4.74], [4.39, 10.01, 4.92], [6.61, 2.64, 1.42], [1.96, 5.29, 10.42], [4.92, 7.4, 1.65], [2.29, 5.0, 5.45], [2.06, 1.65, 6.45]]}}, "density": {"method": "The volume that VASP's r²SCAN+rVV10 gave after the learned potential's quench.", "known_error": "It was 4% from the measured density (root mean square) in 45 oxide glasses and dense films.", "g_per_cm3": 6.95}, "thermal_conductivity": {"method": "Calculated by the harmonic theory of Allen and Feldman, in r²SCAN+rVV10 without spin, by our plane-wave PAW DFT code. That relaxed the cell's atoms again at its volume, to 0.003 eV/Å, and found its force constants by perturbation theory, at 500 eV and Γ. They were interpolated to 4×4×4 wavevectors, with the long-ranged forces of the Born charges. A mode's diffusivity sums its couplings to the others by the heat flux, and we gave that sum's delta function a Gaussian's standard deviation of 1.1 meV, which is four spacings of the lower half of the modes. The modes have Bose–Einstein statistics, and the structure is frozen at every temperature. Anharmonicity, the long free paths of sound waves, any electrons' heat and a film's interfaces are left out.", "known_error": "It usually reads low, and it failed its check on films. For about 55 bulk oxide glasses at room temperature, it gave a median 0.8 of the measured value, and 0.65 to 1.1 for eight in ten. About a quarter of those were measured as diffusivities, which we multiplied by our own heat capacities. For 19 oxide and nitride films the median was 0.8 too, but that range was 0.5 to 1.6, and it predicted the changes between one laboratory's films no better than assuming none. In–Zn and In–Ga–Zn oxides read 0.45 to 0.75, and no oxide of Hf or Zr could be checked. Other temperatures are nearly unchecked, and the cold values can be much lower still, as Si₃N₄'s was at 100 K.", "at_300_k_w_per_m_k": 0.795, "along_x_y_and_z_at_300_k_w_per_m_k": [0.798, 0.791, 0.795], "by_temperature_w_per_m_k": {"100 K": 0.395, "150 K": 0.543, "200 K": 0.653, "250 K": 0.734, "300 K": 0.795, "400 K": 0.873, "500 K": 0.918, "600 K": 0.946}}, "dielectric_response": {"method": "Perturbation theory in r²SCAN+rVV10 by our DFT code, on a shifted 2×2×2 mesh, with the ions' part from the harmonic modes at Γ. One soft mode can dominate that part in a cell.", "known_error": "These weren't themselves checked against measurements. In 356 oxide cells both constants were a median 2% above those of a method in VASP, whose static constant erred by about 25% against measured oxides. That one was 1.6 to 1.8 times too high for five of nine films with much La or Zr, and only 0.4 to 0.6 of the four highest measured constants, those of Nb₂O₅, SrTa₂O₆, LaLuO₃ and a bismuth borate.", "electronic_dielectric_constant": 4.45, "static_dielectric_constant": 19.0, "mean_born_charges_e": {"O": -2.48, "Ta": 5.89, "Zr": 5.42}}, "run_times": ["r²SCAN+rVV10 relaxation, perturbation theory with a field and Allen–Feldman sums in our DFT code (99 atoms): 567 s on 16 vCPUs (AMD EPYC)."]}